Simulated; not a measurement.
{"material": "Ge/Si₀.₄₃₇₅Ge₀.₄₃₇₅Sn₀.₁₂₅ on Ge(001)", "family": "junctions of silicon, germanium and tin", "design": {"substrate": "Ge", "face": "001", "first": "Ge", "second": "Si0.4375Ge0.4375Sn0.125"}, "junction": "Ge/Si₀.₄₃₇₅Ge₀.₄₃₇₅Sn₀.₁₂₅ on Ge(001)", "substrate": "Ge", "face": "001", "method": "VASP. Each layer is strained to the substrate's lattice and relaxed in r²SCAN+rVV10. Its band edges are HSE06's, plus the shift that spin–orbit coupling gives the valence edge in r²SCAN. A superlattice of the two, relaxed in r²SCAN, lines them up. An alloy's conduction edge is the centre of its lowest unfolded valley. Its valence edge comes from the centre of its cell's three top levels, split again by the standard three-band formula, with its parents' calculated splitting under this strain and the cell's own strength of spin–orbit coupling.", "check_against_measurements": {"summary": "Against 19 measured junctions on (001), the barrier for holes missed by 0.10 eV on average, which passed narrowly. Most were measured by only one laboratory each, 17 have pure silicon as one side, and only three differ in tin, by up to 10%. The four barriers for electrons all join silicon to alloys with at most 35% germanium, so those in germanium-rich or tin alloys are unchecked, as are junctions of germanium with its tin alloys, the (110) face and the gaps.", "properties": {"barrier for holes": {"bar": "met", "least_change_taken_as_resolved": "0.2 eV"}, "barrier for electrons": {"bar": "missed, with only four measured junctions against the six needed, though those were 0.05 eV off on average", "least_change_taken_as_resolved": "0.2 eV"}}}, "limits": "The atoms are at rest and the interfaces abrupt. Each layer is taken as coherent and uniform, whether or not it could be grown so. This method's gaps are mostly too small, by up to about 0.3 eV in cubic III–V compounds, 0.5 in cubic II–VI ones and 0.9 in ZnO, so it can close a narrow gap that is really open. Against the centre of the top levels in cells of 256 atoms, in r²SCAN without spin–orbit coupling, an alloy's valence edge was mostly within 0.04 eV, but up to 0.12 too low in alloys of very unlike anions, whose highest, partly localised level lay up to 0.18 above it. The small cell also mixes the valleys, so the conduction edge can lie 0.3 eV above the cell's lowest level, and is then uncertain by about 0.1.", "definition": "A barrier is the step in energy that a carrier meets in passing from the first layer into the second, as the mean of the superlattice's two interfaces. For electrons it is the second layer's conduction edge less the first's, and for holes the first layer's valence edge less the second's.", "barriers_eV": {"HSE06": {"electrons": -0.089, "holes": 0.141}, "HSE06 with spin–orbit coupling": {"electrons": -0.089, "holes": 0.144}}, "alignment_as_calculated": "of type II, with electrons in the second layer and holes in the first, whose edges lie 0.63 eV apart, though its smaller barrier is near enough to zero for the method's error to change the type", "first_layer": {"material": "Ge", "cell": "four atoms", "unstrained_a_by_Vegards_law_A": 5.65, "mean_strain_in_plane_percent": 0.0, "strain_along_growth_axis_percent": 0.0, "mean_tensile_stress_in_plane_GPa": -0.0, "mean_bond_lengths_A": {"Ge–Ge": 2.447}, "band_gap_eV": {"HSE06": 0.812, "HSE06 with spin–orbit coupling": 0.716}, "HSE06_valleys_above_conduction_edge_eV": {"L": [-0.0, -0.0, 0.0, 0.0], "Γ": [0.09], "Δ": [0.24, 0.24, 0.24], "X": [0.44, 0.44, 0.44]}, "r2SCAN_splitting_of_top_two_valence_bands_eV": 0.0, "structure_before_relaxing": {"cell_A": [[3.995, 0.0, 0.0], [0.0, 3.995, 0.0], [0.0, 0.0, 5.65]], "symbols": ["Ge", "Ge", "Ge", "Ge"], "positions_A": [[0.0, 0.0, 0.706], [1.998, 0.0, 2.119], [1.998, 1.998, 3.531], [0.0, 1.998, 4.944]]}, "structure_after_relaxing": {"cell_A": [[3.995, 0.0, 0.0], [0.0, 3.995, 0.0], [0.0, 0.0, 5.65]], "symbols": ["Ge", "Ge", "Ge", "Ge"], "positions_A": [[0.0, 0.0, 0.706], [1.998, 0.0, 2.119], [1.998, 1.998, 3.531], [0.0, 1.998, 4.944]]}}, "second_layer": {"material": "Si0.4375Ge0.4375Sn0.125", "cell": "one special quasirandom structure of 32 atoms", "unstrained_a_by_Vegards_law_A": 5.665, "mean_strain_in_plane_percent": -0.26, "strain_along_growth_axis_percent": 0.04, "mean_tensile_stress_in_plane_GPa": -0.2, "mean_bond_lengths_A": {"Ge–Ge": 2.454, "Ge–Sn": 2.573, "Si–Ge": 2.417, "Si–Si": 2.374, "Si–Sn": 2.545, "Sn–Sn": 2.696}, "band_gap_eV": {"HSE06": 0.863, "HSE06 with spin–orbit coupling": 0.77}, "HSE06_valleys_above_conduction_edge_eV": {"Δ": [0.06, 0.06, 0.0], "X": [0.13, 0.13, 0.04], "L": [0.22, 0.26, 0.26, 0.23], "Γ": [0.86]}, "splitting_of_top_two_valence_bands_from_its_parents_under_this_strain_eV": 0.025, "small_cells_own_highest_level_above_the_valence_edge_eV": 0.049, "structure_before_relaxing": {"cell_A": [[7.99, 0.0, 0.0], [0.0, 7.99, 0.0], [0.0, 0.0, 11.358]], "symbols": ["Ge", "Si", "Sn", "Ge", "Si", "Ge", "Sn", "Ge", "Si", "Si", "Ge", "Si", "Si", "Si", "Si", "Ge", "Ge", "Ge", "Ge", "Si", "Ge", "Ge", "Si", "Ge", "Sn", "Si", "Si", "Si", "Si", "Ge", "Ge", "Sn"], "positions_A": [[0.0, 0.0, 0.71], [1.998, 0.0, 2.13], [1.998, 1.998, 3.549], [0.0, 1.998, 4.969], [0.0, 0.0, 6.389], [1.998, 0.0, 7.809], [1.998, 1.998, 9.229], [0.0, 1.998, 10.648], [0.0, 3.995, 0.71], [1.998, 3.995, 2.13], [1.998, 5.993, 3.549], [0.0, 5.993, 4.969], [0.0, 3.995, 6.389], [1.998, 3.995, 7.809], [1.998, 5.993, 9.229], [0.0, 5.993, 10.648], [3.995, 0.0, 0.71], [5.993, 0.0, 2.13], [5.993, 1.998, 3.549], [3.995, 1.998, 4.969], [3.995, 0.0, 6.389], [5.993, 0.0, 7.809], [5.993, 1.998, 9.229], [3.995, 1.998, 10.648], [3.995, 3.995, 0.71], [5.993, 3.995, 2.13], [5.993, 5.993, 3.549], [3.995, 5.993, 4.969], [3.995, 3.995, 6.389], [5.993, 3.995, 7.809], [5.993, 5.993, 9.229], [3.995, 5.993, 10.648]]}, "structure_after_relaxing": {"cell_A": [[7.99, 0.0, 0.0], [0.0, 7.99, 0.0], [0.0, 0.0, 11.335]], "symbols": ["Ge", "Si", "Sn", "Ge", "Si", "Ge", "Sn", "Ge", "Si", "Si", "Ge", "Si", "Si", "Si", "Si", "Ge", "Ge", "Ge", "Ge", "Si", "Ge", "Ge", "Si", "Ge", "Sn", "Si", "Si", "Si", "Si", "Ge", "Ge", "Sn"], "positions_A": [[-0.0, -0.037, 0.725], [1.988, -0.074, 2.092], [1.983, 1.996, 3.57], [-0.074, 1.992, 5.093], [-0.035, -0.038, 6.325], [1.938, -0.098, 7.653], [1.979, 2.018, 9.16], [-0.101, 2.038, 10.726], [-0.041, 4.035, 0.762], [1.857, 4.087, 2.142], [1.972, 6.008, 3.576], [-0.043, 6.002, 4.978], [-0.006, 4.034, 6.352], [1.984, 4.092, 7.64], [1.875, 5.964, 9.052], [0.011, 5.952, 10.598], [4.005, 0.021, 0.798], [6.011, -0.039, 2.218], [6.01, 2.026, 3.609], [4.073, 2.04, 5.039], [4.033, -0.026, 6.328], [6.058, 0.024, 7.766], [6.027, 1.989, 9.199], [4.113, 1.908, 10.621], [4.026, 3.952, 0.83], [6.122, 4.038, 2.266], [6.016, 5.971, 3.611], [4.035, 5.958, 4.93], [4.003, 4.029, 6.351], [6.008, 3.971, 7.757], [6.096, 5.995, 9.104], [3.96, 6.057, 10.482]]}}, "superlattice_before_relaxing": {"cell_A": [[7.99, 0.0, 0.0], [0.0, 7.99, 0.0], [0.0, 0.0, 33.952]], "symbols": ["Ge", "Ge", "Ge", "Ge", "Ge", "Ge", "Ge", "Ge", "Ge", "Ge", "Ge", "Ge", "Ge", "Ge", "Ge", "Ge", "Ge", "Ge", "Ge", "Ge", "Ge", "Ge", "Ge", "Ge", "Ge", "Ge", "Ge", "Ge", "Ge", "Ge", "Ge", "Ge", "Ge", "Ge", "Ge", "Ge", "Ge", "Ge", "Ge", "Ge", "Ge", "Ge", "Ge", "Ge", "Ge", "Ge", "Ge", "Ge", "Ge", "Si", "Sn", "Ge", "Si", "Ge", "Sn", "Ge", "Si", "Si", "Ge", "Si", "Si", "Si", "Si", "Ge", "Ge", "Ge", "Ge", "Si", "Ge", "Ge", "Si", "Ge", "Sn", "Si", "Si", "Si", "Si", "Ge", "Ge", "Sn", "Ge", "Si", "Sn", "Ge", "Si", "Si", "Ge", "Si", "Ge", "Ge", "Ge", "Si", "Sn", "Si", "Si", "Si"], "positions_A": [[7.99, 7.99, 0.706], [1.998, 7.99, 2.119], [1.998, 1.998, 3.531], [7.99, 1.998, 4.944], [7.99, 7.99, 6.356], [1.998, 7.99, 7.769], [1.998, 1.998, 9.181], [7.99, 1.998, 10.594], [7.99, 7.99, 12.006], [1.998, 7.99, 13.419], [1.998, 1.998, 14.831], [7.99, 1.998, 16.244], [7.99, 3.995, 0.706], [1.998, 3.995, 2.119], [1.998, 5.993, 3.531], [7.99, 5.993, 4.944], [7.99, 3.995, 6.356], [1.998, 3.995, 7.769], [1.998, 5.993, 9.181], [7.99, 5.993, 10.594], [7.99, 3.995, 12.006], [1.998, 3.995, 13.419], [1.998, 5.993, 14.831], [7.99, 5.993, 16.244], [3.995, 7.99, 0.706], [5.993, 7.99, 2.119], [5.993, 1.998, 3.531], [3.995, 1.998, 4.944], [3.995, 7.99, 6.356], [5.993, 7.99, 7.769], [5.993, 1.998, 9.181], [3.995, 1.998, 10.594], [3.995, 7.99, 12.006], [5.993, 7.99, 13.419], [5.993, 1.998, 14.831], [3.995, 1.998, 16.244], [3.995, 3.995, 0.706], [5.993, 3.995, 2.119], [5.993, 5.993, 3.531], [3.995, 5.993, 4.944], [3.995, 3.995, 6.356], [5.993, 3.995, 7.769], [5.993, 5.993, 9.181], [3.995, 5.993, 10.594], [3.995, 3.995, 12.006], [5.993, 3.995, 13.419], [5.993, 5.993, 14.831], [3.995, 5.993, 16.244], [7.99, 7.953, 17.675], [1.988, 7.916, 19.042], [1.983, 1.996, 20.52], [7.917, 1.992, 22.043], [7.956, 7.952, 23.275], [1.938, 7.892, 24.603], [1.979, 2.018, 26.11], [7.889, 2.038, 27.676], [7.949, 4.035, 17.712], [1.857, 4.087, 19.092], [1.972, 6.008, 20.526], [7.947, 6.002, 21.928], [7.984, 4.034, 23.302], [1.984, 4.092, 24.59], [1.875, 5.964, 26.002], [0.011, 5.952, 27.548], [4.005, 0.021, 17.748], [6.011, 7.951, 19.168], [6.01, 2.026, 20.559], [4.073, 2.04, 21.989], [4.033, 7.964, 23.278], [6.058, 0.024, 24.716], [6.027, 1.989, 26.149], [4.113, 1.908, 27.571], [4.026, 3.952, 17.78], [6.122, 4.038, 19.216], [6.016, 5.971, 20.561], [4.035, 5.958, 21.88], [4.003, 4.029, 23.301], [6.008, 3.971, 24.707], [6.096, 5.995, 26.054], [3.96, 6.057, 27.432], [7.99, 7.953, 29.01], [1.988, 7.916, 30.377], [1.983, 1.996, 31.855], [7.917, 1.992, 33.378], [7.949, 4.035, 29.047], [1.857, 4.087, 30.427], [1.972, 6.008, 31.861], [7.947, 6.002, 33.263], [4.005, 0.021, 29.083], [6.011, 7.951, 30.503], [6.01, 2.026, 31.894], [4.073, 2.04, 33.324], [4.026, 3.952, 29.115], [6.122, 4.038, 30.551], [6.016, 5.971, 31.896], [4.035, 5.958, 33.215]]}, "superlattice_after_relaxing": {"cell_A": [[7.99, 0.0, 0.0], [0.0, 7.99, 0.0], [0.0, 0.0, 33.952]], "symbols": ["Ge", "Ge", "Ge", "Ge", "Ge", "Ge", "Ge", "Ge", "Ge", "Ge", "Ge", "Ge", "Ge", "Ge", "Ge", "Ge", "Ge", "Ge", "Ge", "Ge", "Ge", "Ge", "Ge", "Ge", "Ge", "Ge", "Ge", "Ge", "Ge", "Ge", "Ge", "Ge", "Ge", "Ge", "Ge", "Ge", "Ge", "Ge", "Ge", "Ge", "Ge", "Ge", "Ge", "Ge", "Ge", "Ge", "Ge", "Ge", "Ge", "Si", "Sn", "Ge", "Si", "Ge", "Sn", "Ge", "Si", "Si", "Ge", "Si", "Si", "Si", "Si", "Ge", "Ge", "Ge", "Ge", "Si", "Ge", "Ge", "Si", "Ge", "Sn", "Si", "Si", "Si", "Si", "Ge", "Ge", "Sn", "Ge", "Si", "Sn", "Ge", "Si", "Si", "Ge", "Si", "Ge", "Ge", "Ge", "Si", "Sn", "Si", "Si", "Si"], "positions_A": [[7.973, 7.927, 0.76], [2.028, 7.979, 2.095], [2.009, 2.0, 3.5], [7.996, 1.998, 4.922], [7.996, 7.996, 6.357], [1.997, 7.996, 7.782], [1.998, 2.001, 9.193], [7.99, 2.008, 10.592], [7.991, 7.996, 11.979], [1.956, 7.993, 13.435], [1.964, 1.985, 14.875], [7.985, 2.025, 16.359], [7.981, 4.06, 0.715], [2.017, 4.011, 2.093], [2.02, 5.994, 3.529], [8.004, 5.996, 4.946], [7.996, 3.991, 6.355], [1.999, 3.99, 7.778], [2.0, 5.989, 9.192], [7.988, 5.981, 10.6], [7.988, 3.987, 12.028], [1.989, 3.989, 13.455], [1.96, 6.001, 14.854], [7.956, 5.965, 16.304], [4.025, 7.973, 0.645], [5.971, 7.954, 2.144], [5.989, 2.003, 3.508], [3.996, 2.001, 4.934], [3.992, 8.001, 6.367], [5.994, 7.993, 7.775], [5.988, 2.0, 9.192], [3.99, 1.995, 10.614], [3.987, 7.996, 12.046], [6.026, 8.007, 13.413], [6.013, 1.98, 14.879], [3.985, 1.908, 16.242], [4.02, 4.022, 0.662], [5.987, 4.037, 2.129], [5.975, 5.992, 3.582], [3.985, 5.991, 4.98], [3.991, 3.986, 6.366], [5.991, 3.992, 7.771], [5.987, 5.99, 9.19], [3.993, 5.995, 10.622], [3.99, 3.988, 12.035], [5.992, 3.979, 13.448], [6.021, 6.01, 14.807], [4.015, 6.072, 16.163], [7.989, 7.964, 17.731], [2.003, 7.879, 19.052], [2.014, 1.994, 20.486], [7.924, 1.991, 21.997], [7.953, 7.96, 23.258], [1.933, 7.894, 24.595], [1.982, 2.023, 26.103], [7.891, 2.043, 27.667], [7.957, 4.022, 17.744], [1.874, 4.114, 19.097], [1.971, 6.004, 20.559], [7.934, 6.0, 21.926], [7.981, 4.024, 23.283], [1.978, 4.092, 24.577], [1.872, 5.961, 25.989], [0.015, 5.949, 27.538], [3.985, -0.045, 17.694], [5.977, 7.961, 19.161], [5.977, 2.026, 20.555], [4.065, 2.04, 22.002], [4.033, 7.961, 23.279], [6.061, 0.029, 24.71], [6.031, 1.992, 26.141], [4.12, 1.915, 27.564], [4.009, 4.027, 17.715], [6.094, 4.023, 19.197], [6.008, 5.966, 20.543], [4.041, 5.955, 21.885], [4.003, 4.03, 23.303], [6.012, 3.966, 24.697], [6.1, 5.993, 26.044], [3.958, 6.049, 27.421], [7.996, 7.954, 28.989], [1.988, 7.928, 30.355], [1.974, 1.989, 31.863], [7.906, 1.975, 33.397], [7.952, 4.037, 29.044], [1.858, 4.078, 30.424], [1.976, 6.018, 31.826], [7.982, 6.02, 33.248], [4.008, 0.021, 29.066], [6.022, 7.946, 30.481], [6.028, 2.013, 31.874], [4.094, 2.011, 33.283], [4.035, 3.952, 29.121], [6.133, 4.045, 30.56], [6.027, 5.986, 31.905], [4.017, 5.988, 33.19]]}, "run_times": ["r²SCAN+rVV10 relaxation of a strained layer in VASP, 2 runs (4 to 32 atoms): 76 to 1,359 s each on 16 vCPUs (AMD EPYC, Intel Xeon).", "r²SCAN and HSE06 levels of a strained layer in VASP, 2 runs (4 to 32 atoms): 237 to 2,189 s each on 16 vCPUs (AMD EPYC, Intel Xeon).", "r²SCAN levels of a strained layer, without and with spin–orbit coupling, in VASP, 2 runs (4 to 32 atoms): 44 to 450 s each on 16 vCPUs (AMD EPYC).", "r²SCAN relaxation of the superlattice in VASP (96 atoms): 986 s on 60 vCPUs (AMD EPYC)."]}